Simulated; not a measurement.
{"series": "on α-cristobalite SiO₂(101) with 4.9 single silanols per nm²: first MnL₂ binds at O–H and loses L as HL; and in this step NH₃ replaces the grafted group's L with NH₂, releasing HL", "what_changes": "the ligand L", "about": "These values are gathered from the members' own records, and the series may have further members that aren't given here. A pair of members is compared in the methods that have both. The methods disagree on it if two put it in opposite orders, each by more than any stated margin, and it's otherwise too close to tell if one is within that margin. Signs are counted likewise. A percentage is null where the mean size is within the margin. Agreement between methods doesn't show that they're right.", "quantities": [{"quantity": "the barrier from the lowest earlier minimum on the surface to the saddle, in eV", "methods_and_checks": ["Plane-wave PAW DFT on slabs in the DFT code, with no zero-point terms. A learned potential proposed the structures, r²SCAN+rVV10 converged them, and any other method is a single point on those. This sort of step missed our check against measurements. Against 4 measured apparent activation energies, of silanes with silica's OH and of water with Al–CH₃, with zero-point terms added, r²SCAN+rVV10 was off by 0.27 eV on average (31% of their mean size), and too low in 2. On the same structures the error was 0.26 eV (30%) in HSE06-D3(BJ), 0.28 eV (33%) in rev-vdW-DF2, 0.48 eV (56%) in RPBE. Of 5 differences over 0.3 eV between those cases, r²SCAN+rVV10 had the right sign in 3, and was off by 0.45 eV (55%) on average. One reference was measured in supercritical CO₂, and one is our slope through two measured rates. No barrier of a metal precursor, or on a nitride, was checked. As a rough test of energies, one molecule's ligand exchanges in r²SCAN+rVV10 released this share of a whole cycle's measured heat, which includes the film's condensation: 72% for Al₂O₃. RPBE has no dispersion term, so can put a state that dispersion binds, as it does a large adsorbed molecule, far too high. The methods' agreement is therefore also counted without it."], "members": [{"member": "Cp", "r²SCAN+rVV10": 1.31, "HSE06-D3(BJ)": 1.38, "rev-vdW-DF2": 1.22, "RPBE": 1.09, "ωB97M-V": 1.59}, {"member": "EtCp", "note": "Its own record lists a doubt.", "r²SCAN+rVV10": 1.35, "HSE06-D3(BJ)": 1.39, "rev-vdW-DF2": 1.28, "RPBE": 1.04, "ωB97M-V": 1.65}, {"member": "iPr-amd", "note": "Its own record lists a doubt.", "r²SCAN+rVV10": 0.9, "HSE06-D3(BJ)": 0.95, "rev-vdW-DF2": 0.86, "RPBE": 0.97, "ωB97M-V": 1.01}], "agreement": {"margin": 0.03, "all methods but RPBE": {"on_each_member's_sign": {"agree": 3, "disagree": 0}, "on_each_pair's_order": {"agree": 2, "disagree": 0, "too_close_to_tell": 1}}, "all methods": {"on_each_member's_sign": {"agree": 3, "disagree": 0}, "on_each_pair's_order": {"agree": 2, "disagree": 1}}, "HSE06-D3(BJ) against r²SCAN+rVV10": {"on_each_member's_sign": {"agree": 3, "disagree": 0}, "on_each_pair's_order": {"agree": 2, "disagree": 0, "too_close_to_tell": 1}, "mean_difference": 0.0533, "mean_absolute_difference_as_percent_of_the_mean_size": 4.5, "mean_absolute_difference_in_changes_between_members_as_percent_of_their_mean_size": 6.7}, "rev-vdW-DF2 against r²SCAN+rVV10": {"on_each_member's_sign": {"agree": 3, "disagree": 0}, "on_each_pair's_order": {"agree": 3, "disagree": 0}, "mean_difference": -0.0667, "mean_absolute_difference_as_percent_of_the_mean_size": 5.6, "mean_absolute_difference_in_changes_between_members_as_percent_of_their_mean_size": 11.1}, "ωB97M-V against r²SCAN+rVV10": {"on_each_member's_sign": {"agree": 3, "disagree": 0}, "on_each_pair's_order": {"agree": 3, "disagree": 0}, "mean_difference": 0.23, "mean_absolute_difference_as_percent_of_the_mean_size": 19.4, "mean_absolute_difference_in_changes_between_members_as_percent_of_their_mean_size": 42.2}, "RPBE against r²SCAN+rVV10": {"on_each_member's_sign": {"agree": 3, "disagree": 0}, "on_each_pair's_order": {"agree": 2, "disagree": 1}, "mean_difference": -0.153, "mean_absolute_difference_as_percent_of_the_mean_size": 16.9, "mean_absolute_difference_in_changes_between_members_as_percent_of_their_mean_size": 84.4}}}, {"quantity": "the largest rise on the whole way from the reactants to the products, any desorption included, in eV", "methods_and_checks": ["Plane-wave PAW DFT on slabs in the DFT code, with no zero-point terms. A learned potential proposed the structures, r²SCAN+rVV10 converged them, and any other method is a single point on those. This sort of step missed our check against measurements. Against 4 measured apparent activation energies, of silanes with silica's OH and of water with Al–CH₃, with zero-point terms added, r²SCAN+rVV10 was off by 0.27 eV on average (31% of their mean size), and too low in 2. On the same structures the error was 0.26 eV (30%) in HSE06-D3(BJ), 0.28 eV (33%) in rev-vdW-DF2, 0.48 eV (56%) in RPBE. Of 5 differences over 0.3 eV between those cases, r²SCAN+rVV10 had the right sign in 3, and was off by 0.45 eV (55%) on average. One reference was measured in supercritical CO₂, and one is our slope through two measured rates. No barrier of a metal precursor, or on a nitride, was checked. As a rough test of energies, one molecule's ligand exchanges in r²SCAN+rVV10 released this share of a whole cycle's measured heat, which includes the film's condensation: 72% for Al₂O₃. RPBE has no dispersion term, so can put a state that dispersion binds, as it does a large adsorbed molecule, far too high. The methods' agreement is therefore also counted without it."], "members": [{"member": "Cp", "r²SCAN+rVV10": 1.5, "HSE06-D3(BJ)": 1.49, "rev-vdW-DF2": 1.29, "RPBE": 1.09, "ωB97M-V": 1.62}, {"member": "EtCp", "note": "Its own record lists a doubt.", "r²SCAN+rVV10": 1.35, "HSE06-D3(BJ)": 1.39, "rev-vdW-DF2": 1.28, "RPBE": 1.04, "ωB97M-V": 1.65}, {"member": "iPr-amd", "note": "Its own record lists a doubt.", "r²SCAN+rVV10": 0.9, "HSE06-D3(BJ)": 0.95, "rev-vdW-DF2": 0.86, "RPBE": 0.97, "ωB97M-V": 1.01}], "agreement": {"margin": 0.03, "all methods but RPBE": {"on_each_member's_sign": {"agree": 3, "disagree": 0}, "on_each_pair's_order": {"agree": 2, "disagree": 0, "too_close_to_tell": 1}}, "all methods": {"on_each_member's_sign": {"agree": 3, "disagree": 0}, "on_each_pair's_order": {"agree": 2, "disagree": 0, "too_close_to_tell": 1}}, "HSE06-D3(BJ) against r²SCAN+rVV10": {"on_each_member's_sign": {"agree": 3, "disagree": 0}, "on_each_pair's_order": {"agree": 3, "disagree": 0}, "mean_difference": 0.0267, "mean_absolute_difference_as_percent_of_the_mean_size": 2.7, "mean_absolute_difference_in_changes_between_members_as_percent_of_their_mean_size": 10.0}, "rev-vdW-DF2 against r²SCAN+rVV10": {"on_each_member's_sign": {"agree": 3, "disagree": 0}, "on_each_pair's_order": {"agree": 2, "disagree": 0, "too_close_to_tell": 1}, "mean_difference": -0.107, "mean_absolute_difference_as_percent_of_the_mean_size": 8.5, "mean_absolute_difference_in_changes_between_members_as_percent_of_their_mean_size": 28.3}, "ωB97M-V against r²SCAN+rVV10": {"on_each_member's_sign": {"agree": 3, "disagree": 0}, "on_each_pair's_order": {"agree": 2, "disagree": 0, "too_close_to_tell": 1}, "mean_difference": 0.177, "mean_absolute_difference_as_percent_of_the_mean_size": 14.1, "mean_absolute_difference_in_changes_between_members_as_percent_of_their_mean_size": 31.7}, "RPBE against r²SCAN+rVV10": {"on_each_member's_sign": {"agree": 3, "disagree": 0}, "on_each_pair's_order": {"agree": 3, "disagree": 0}, "mean_difference": -0.217, "mean_absolute_difference_as_percent_of_the_mean_size": 21.1, "mean_absolute_difference_in_changes_between_members_as_percent_of_their_mean_size": 80.0}}}, {"quantity": "the saddle's energy from the gas, in eV", "methods_and_checks": ["Plane-wave PAW DFT on slabs in the DFT code, with no zero-point terms. A learned potential proposed the structures, r²SCAN+rVV10 converged them, and any other method is a single point on those. This sort of step missed our check against measurements. Against 4 measured apparent activation energies, of silanes with silica's OH and of water with Al–CH₃, with zero-point terms added, r²SCAN+rVV10 was off by 0.27 eV on average (31% of their mean size), and too low in 2. On the same structures the error was 0.26 eV (30%) in HSE06-D3(BJ), 0.28 eV (33%) in rev-vdW-DF2, 0.48 eV (56%) in RPBE. Of 5 differences over 0.3 eV between those cases, r²SCAN+rVV10 had the right sign in 3, and was off by 0.45 eV (55%) on average. One reference was measured in supercritical CO₂, and one is our slope through two measured rates. No barrier of a metal precursor, or on a nitride, was checked. As a rough test of energies, one molecule's ligand exchanges in r²SCAN+rVV10 released this share of a whole cycle's measured heat, which includes the film's condensation: 72% for Al₂O₃. RPBE has no dispersion term, so can put a state that dispersion binds, as it does a large adsorbed molecule, far too high. The methods' agreement is therefore also counted without it."], "members": [{"member": "Cp", "r²SCAN+rVV10": 0.31, "HSE06-D3(BJ)": 0.39, "rev-vdW-DF2": 0.34, "RPBE": 0.71, "ωB97M-V": 0.56}, {"member": "EtCp", "note": "Its own record lists a doubt.", "r²SCAN+rVV10": 0.4, "HSE06-D3(BJ)": 0.47, "rev-vdW-DF2": 0.45, "RPBE": 0.69, "ωB97M-V": 0.67}, {"member": "iPr-amd", "note": "Its own record lists a doubt.", "r²SCAN+rVV10": 0.03, "HSE06-D3(BJ)": 0.09, "rev-vdW-DF2": 0.03, "RPBE": 0.43, "ωB97M-V": 0.14}], "agreement": {"margin": 0.03, "all methods but RPBE": {"on_each_member's_sign": {"agree": 2, "disagree": 0, "too_close_to_tell": 1}, "on_each_pair's_order": {"agree": 3, "disagree": 0}}, "all methods": {"on_each_member's_sign": {"agree": 2, "disagree": 0, "too_close_to_tell": 1}, "on_each_pair's_order": {"agree": 2, "disagree": 0, "too_close_to_tell": 1}}, "HSE06-D3(BJ) against r²SCAN+rVV10": {"on_each_member's_sign": {"agree": 2, "disagree": 0, "too_close_to_tell": 1}, "on_each_pair's_order": {"agree": 3, "disagree": 0}, "mean_difference": 0.07, "mean_absolute_difference_as_percent_of_the_mean_size": 28.4, "mean_absolute_difference_in_changes_between_members_as_percent_of_their_mean_size": 5.4}, "rev-vdW-DF2 against r²SCAN+rVV10": {"on_each_member's_sign": {"agree": 2, "disagree": 0, "too_close_to_tell": 1}, "on_each_pair's_order": {"agree": 3, "disagree": 0}, "mean_difference": 0.0267, "mean_absolute_difference_as_percent_of_the_mean_size": 10.8, "mean_absolute_difference_in_changes_between_members_as_percent_of_their_mean_size": 13.5}, "ωB97M-V against r²SCAN+rVV10": {"on_each_member's_sign": {"agree": 2, "disagree": 0, "too_close_to_tell": 1}, "on_each_pair's_order": {"agree": 3, "disagree": 0}, "mean_difference": 0.21, "mean_absolute_difference_as_percent_of_the_mean_size": 85.1, "mean_absolute_difference_in_changes_between_members_as_percent_of_their_mean_size": 43.2}, "RPBE against r²SCAN+rVV10": {"on_each_member's_sign": {"agree": 2, "disagree": 0, "too_close_to_tell": 1}, "on_each_pair's_order": {"agree": 2, "disagree": 0, "too_close_to_tell": 1}, "mean_difference": 0.363, "mean_absolute_difference_as_percent_of_the_mean_size": 147.3, "mean_absolute_difference_in_changes_between_members_as_percent_of_their_mean_size": 29.7}}}, {"quantity": "the adsorption energy, in eV", "methods_and_checks": ["Plane-wave PAW DFT on slabs in the DFT code, with no zero-point terms. A learned potential proposed the structures, r²SCAN+rVV10 converged them, and any other method is a single point on those. This sort of step missed our check against measurements. Against 4 measured apparent activation energies, of silanes with silica's OH and of water with Al–CH₃, with zero-point terms added, r²SCAN+rVV10 was off by 0.27 eV on average (31% of their mean size), and too low in 2. On the same structures the error was 0.26 eV (30%) in HSE06-D3(BJ), 0.28 eV (33%) in rev-vdW-DF2, 0.48 eV (56%) in RPBE. Of 5 differences over 0.3 eV between those cases, r²SCAN+rVV10 had the right sign in 3, and was off by 0.45 eV (55%) on average. One reference was measured in supercritical CO₂, and one is our slope through two measured rates. No barrier of a metal precursor, or on a nitride, was checked. As a rough test of energies, one molecule's ligand exchanges in r²SCAN+rVV10 released this share of a whole cycle's measured heat, which includes the film's condensation: 72% for Al₂O₃. RPBE has no dispersion term, so can put a state that dispersion binds, as it does a large adsorbed molecule, far too high. The methods' agreement is therefore also counted without it."], "members": [{"member": "Cp", "r²SCAN+rVV10": -0.99, "HSE06-D3(BJ)": -0.98, "rev-vdW-DF2": -0.87, "RPBE": -0.38, "ωB97M-V": -1.03}, {"member": "EtCp", "note": "Its own record lists a doubt.", "r²SCAN+rVV10": -0.95, "HSE06-D3(BJ)": -0.92, "rev-vdW-DF2": -0.83, "RPBE": -0.35, "ωB97M-V": -0.99}, {"member": "iPr-amd", "note": "Its own record lists a doubt.", "r²SCAN+rVV10": -0.88, "HSE06-D3(BJ)": -0.85, "rev-vdW-DF2": -0.83, "RPBE": -0.54, "ωB97M-V": -0.87}], "agreement": {"margin": 0.03, "all methods but RPBE": {"on_each_member's_sign": {"agree": 3, "disagree": 0}, "on_each_pair's_order": {"agree": 2, "disagree": 0, "too_close_to_tell": 1}}, "all methods": {"on_each_member's_sign": {"agree": 3, "disagree": 0}, "on_each_pair's_order": {"agree": 0, "disagree": 2, "too_close_to_tell": 1}}, "HSE06-D3(BJ) against r²SCAN+rVV10": {"on_each_member's_sign": {"agree": 3, "disagree": 0}, "on_each_pair's_order": {"agree": 3, "disagree": 0}, "mean_difference": 0.0233, "mean_absolute_difference_as_percent_of_the_mean_size": 2.5, "mean_absolute_difference_in_changes_between_members_as_percent_of_their_mean_size": 18.2}, "rev-vdW-DF2 against r²SCAN+rVV10": {"on_each_member's_sign": {"agree": 3, "disagree": 0}, "on_each_pair's_order": {"agree": 2, "disagree": 0, "too_close_to_tell": 1}, "mean_difference": 0.0967, "mean_absolute_difference_as_percent_of_the_mean_size": 10.3, "mean_absolute_difference_in_changes_between_members_as_percent_of_their_mean_size": 63.6}, "ωB97M-V against r²SCAN+rVV10": {"on_each_member's_sign": {"agree": 3, "disagree": 0}, "on_each_pair's_order": {"agree": 3, "disagree": 0}, "mean_difference": -0.0233, "mean_absolute_difference_as_percent_of_the_mean_size": 3.2, "mean_absolute_difference_in_changes_between_members_as_percent_of_their_mean_size": 45.5}, "RPBE against r²SCAN+rVV10": {"on_each_member's_sign": {"agree": 3, "disagree": 0}, "on_each_pair's_order": {"agree": 0, "disagree": 2, "too_close_to_tell": 1}, "mean_difference": 0.517, "mean_absolute_difference_as_percent_of_the_mean_size": 55.0, "mean_absolute_difference_in_changes_between_members_as_percent_of_their_mean_size": 245.5}}}, {"quantity": "the reaction energy, in eV", "methods_and_checks": ["Plane-wave PAW DFT on slabs in the DFT code, with no zero-point terms. A learned potential proposed the structures, r²SCAN+rVV10 converged them, and any other method is a single point on those. This sort of step missed our check against measurements. Against 4 measured apparent activation energies, of silanes with silica's OH and of water with Al–CH₃, with zero-point terms added, r²SCAN+rVV10 was off by 0.27 eV on average (31% of their mean size), and too low in 2. On the same structures the error was 0.26 eV (30%) in HSE06-D3(BJ), 0.28 eV (33%) in rev-vdW-DF2, 0.48 eV (56%) in RPBE. Of 5 differences over 0.3 eV between those cases, r²SCAN+rVV10 had the right sign in 3, and was off by 0.45 eV (55%) on average. One reference was measured in supercritical CO₂, and one is our slope through two measured rates. No barrier of a metal precursor, or on a nitride, was checked. As a rough test of energies, one molecule's ligand exchanges in r²SCAN+rVV10 released this share of a whole cycle's measured heat, which includes the film's condensation: 72% for Al₂O₃. RPBE has no dispersion term, so can put a state that dispersion binds, as it does a large adsorbed molecule, far too high. The methods' agreement is therefore also counted without it."], "members": [{"member": "Cp", "r²SCAN+rVV10": 0.51, "HSE06-D3(BJ)": 0.51, "rev-vdW-DF2": 0.42, "RPBE": 0.36, "ωB97M-V": 0.58}, {"member": "EtCp", "note": "Its own record lists a doubt.", "r²SCAN+rVV10": 0.65, "HSE06-D3(BJ)": 0.7, "rev-vdW-DF2": 0.57, "RPBE": 0.18, "ωB97M-V": 0.76}, {"member": "iPr-amd", "note": "Its own record lists a doubt.", "r²SCAN+rVV10": 0.91, "HSE06-D3(BJ)": 0.95, "rev-vdW-DF2": 0.79, "RPBE": 0.15, "ωB97M-V": 0.99}], "agreement": {"margin": 0.03, "all methods but RPBE": {"on_each_member's_sign": {"agree": 3, "disagree": 0}, "on_each_pair's_order": {"agree": 3, "disagree": 0}}, "all methods": {"on_each_member's_sign": {"agree": 3, "disagree": 0}, "on_each_pair's_order": {"agree": 0, "disagree": 2, "too_close_to_tell": 1}}, "HSE06-D3(BJ) against r²SCAN+rVV10": {"on_each_member's_sign": {"agree": 3, "disagree": 0}, "on_each_pair's_order": {"agree": 3, "disagree": 0}, "mean_difference": 0.03, "mean_absolute_difference_as_percent_of_the_mean_size": 4.3, "mean_absolute_difference_in_changes_between_members_as_percent_of_their_mean_size": 12.5}, "rev-vdW-DF2 against r²SCAN+rVV10": {"on_each_member's_sign": {"agree": 3, "disagree": 0}, "on_each_pair's_order": {"agree": 3, "disagree": 0}, "mean_difference": -0.0967, "mean_absolute_difference_as_percent_of_the_mean_size": 14.0, "mean_absolute_difference_in_changes_between_members_as_percent_of_their_mean_size": 10.0}, "ωB97M-V against r²SCAN+rVV10": {"on_each_member's_sign": {"agree": 3, "disagree": 0}, "on_each_pair's_order": {"agree": 3, "disagree": 0}, "mean_difference": 0.0867, "mean_absolute_difference_as_percent_of_the_mean_size": 12.6, "mean_absolute_difference_in_changes_between_members_as_percent_of_their_mean_size": 10.0}, "RPBE against r²SCAN+rVV10": {"on_each_member's_sign": {"agree": 3, "disagree": 0}, "on_each_pair's_order": {"agree": 0, "disagree": 2, "too_close_to_tell": 1}, "mean_difference": -0.46, "mean_absolute_difference_as_percent_of_the_mean_size": 66.7, "mean_absolute_difference_in_changes_between_members_as_percent_of_their_mean_size": 152.5}}}]}